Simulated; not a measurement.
{"series": "XPS lines: Impurities in place of O at interface 1, in a stack of amorphous Ta₂O₅ between TiN(001) electrodes with 5.2 more O per nm², by the element", "what_changes": "the element. The atom with the hole differs too, as each member says", "about": "These values are gathered from the members' own records, and the series may have further members that aren't given here. A pair of members is compared in the methods that have both. The methods disagree on it if two put it in opposite orders, each by more than any stated margin, and it's otherwise too close to tell if one is within that margin. Signs are counted likewise. A percentage is null where the mean size is within the margin. Agreement between methods doesn't show that they're right.", "quantities": [{"quantity": "the change that the defect makes in an atom's Ti 2p binding energy, in eV", "methods_and_checks": ["XPS binding energies by ΔSCF in VASP 6.6.1, with plane waves to 420 eV and PAW potentials, in the meta-GGA r²SCAN, the meta-GGA LAK and the GGA PBEsol, each self-consistent. A binding energy is the total energy with one core electron taken from one atom, less the ground state's, with the atoms held. The valence electrons relax about the hole. The hole is spherical and has no spin, and the other core electrons are frozen, so there are no multiplets, spin–orbit splittings, satellites or widths. The structures were relaxed beforehand in our DFT code's r²SCAN. The runs have the one k-point (¼, ¼, 0), 0.2 eV of Gaussian smearing and no spin. The electron goes to the Fermi level, so the cell stays neutral. The hole's periodic images are removed by this study's own model of a Gaussian charge between grounded plates, with the oxide's calculated optical permittivity. The metal's electrons screen the hole, partly on its own atom, whose gain is counted in the bands within about 1 eV of the Fermi level. Holes are made only in the metal and within about 5.5 Å of it, since in so small a cell a further one and its images can pull the oxide's conduction band down to the Fermi level. The defect has the lowest form that a search found near its site, from starts that were built by rule or proposed by learned potentials. It's named as it was built, and its bonds show what it became. Only a few of the added and near atoms have a hole. Most near ones were picked for a bond to an added atom or for the largest change of their potential in our DFT code, so they aren't typical. The Fermi level sets its charge. Its own images are removed by that model too, with the static permittivity and a charge that is fitted to the far atoms' levels. Each binding energy is calculated as a difference from the same line in a gas, and put on an absolute scale by the measured Ti 2p₃/₂ at 465.4 eV in TiCl₄ (as given in Kahk, Faraday Discuss., 236, 364, 2022). A shift uses no measured value. Against measurements, this study's HSE06 values (r²SCAN's at metals) were off on average by 0.32 eV (28.4%) in 55 shifts of atoms at interfaces or defects (with the right sign in 50 of the 51 of 0.3 eV or more), 0.33 eV (12.1%) in 16 shifts between layers (with the right sign in 16 of the 16 of 0.3 eV or more) and 0.42 eV (42% of a typical shift of 1 eV) in 38 lines counted from another element's or from a metal's Fermi level. Our marks are 25% with nine right signs in ten for each of the first two groups, and 0.5 eV for the third. By those, the first misses. Without GeO₂'s values, whose miss led us to change Ge's PAW file, the first group was 0.29 eV (26.6%) off, and the first misses. 49 more measured values have no calculated one. A measured peak's assignment to a bonding is itself often inferred, and some were measured on another shell, as Ga's and Ge's 3d. As a test of the frozen core, HSE06's shifts between gas molecules were set against all-electron ΔSCF in PySCF: Ti 2p was, in one shift, 0.29 eV (7%) too large. Each value is one atom's, in one small model, and atoms of one bonding differ by a few tenths of an eV in a glass. The core is frozen but for the hole."], "members": [{"member": "C in place of O (built at O234), in the electrode's outer plane at interface 1: Ti126, 2.2 Å from the defect's centre, with bonds to five N", "note": "With the defect, N114 lies 1.8 Å from its own site in the clean stack; C283 lies 2.4 Å from the site of O234, on which it was put; the added C283 has taken the site of N114; 5 bonds beyond the defect's own atoms have formed or broken, so the changes include a rearrangement of the stack.", "r²SCAN": -0.53, "LAK": -0.55, "PBEsol": -0.5}, {"member": "N in place of O (built at O234), 2.0 Å into the amorphous Ta₂O₅ from the electrode's outer plane at interface 1: Ti126, bonded to the added N, with bonds to six N", "r²SCAN": -0.56, "LAK": -0.56, "PBEsol": -0.55}], "agreement": {"margin": 0.1, "all methods": {"on_each_member's_sign": {"agree": 2, "disagree": 0}, "on_each_pair's_order": {"agree": 0, "disagree": 0, "too_close_to_tell": 1}}, "LAK against r²SCAN": {"on_each_member's_sign": {"agree": 2, "disagree": 0}, "on_each_pair's_order": {"agree": 0, "disagree": 0, "too_close_to_tell": 1}, "mean_difference": -0.01, "mean_absolute_difference_as_percent_of_the_mean_size": 1.8, "mean_absolute_difference_in_changes_between_members_as_percent_of_their_mean_size": null}, "PBEsol against r²SCAN": {"on_each_member's_sign": {"agree": 2, "disagree": 0}, "on_each_pair's_order": {"agree": 0, "disagree": 0, "too_close_to_tell": 1}, "mean_difference": 0.02, "mean_absolute_difference_as_percent_of_the_mean_size": 3.7, "mean_absolute_difference_in_changes_between_members_as_percent_of_their_mean_size": null}}}]}